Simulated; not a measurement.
{"formula": "Pd5Se", "space_group": "Cmmm", "property": "Bader charges", "method": {"name": "r²SCAN, with Bader's analysis of the density", "program": "our DFT code", "known_error": "In our tests on over 100 crystals, our DFT code's and VASP's mean charges of an element differed by 0.01 e in the median, and by about 0.3 e at most, in perchlorates, where our DFT code's match a calculation with all the electrons."}, "notes": ["A Bader charge is not an oxidation state: in a salt it's usually smaller, and in an alloy it also counts how the atoms share the space.", "Our own script averages the atoms' charges, and gives any maximum of the density on a bond between two like atoms of a non-metal or metalloid to those atoms.", "Electrons between the atoms, as in an electride, count as an atom's unless the density has a maximum there."], "caution": "The crystal's structure or ground state is in some doubt; see the notes after the results.", "structure": {"cell": {"a": 4.541, "b": 8.9, "c": 4.556}, "sites": [["Pd", "2a", 0, 0, 0], ["Pd", "4i", 0, 0.3389, 0], ["Pd", "4j", 0, 0.1585, 0.5], ["Se", "2c", 0.5, 0, 0.5]], "relaxed_in": "r²SCAN", "starting_structure": "a calculated one from the Alexandria database"}, "values": {"mean_charges_e": {"Pd": 0.01, "Se": -0.06}, "mean_basin_volumes_Å3": {"Pd": 15.2, "Se": 16.1}}, "ground_state": {"method": "r²SCAN", "program": "our DFT code", "energy_above_hull_meV_per_atom": 98, "magnetic_order": "none"}, "notes_on_the_results": {"notes": ["The remaining notes are on the crystal's structure and ground state.", "Another structure of this formula, one from Alexandria in space group Cm, lies 50 meV per atom below the crystal."]}, "run_times": {"this_property": ["Our DFT code, r²SCAN single point with Bader charges (6 atoms, 972 k-points): 28 s on 4 vCPUs (AMD EPYC)."]}}